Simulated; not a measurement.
{"formula": "C22H24N4O4Zn", "space_group": "P-1", "property": "point defect", "of": {"defect": "H vacancy", "site": ["H", "2i", 0.35, 0.5, 0.9281]}, "method": {"name": "DD-RSH-CAM supercell at one k-point, with the atoms held where r²SCAN+rVV10 left them after a search in PBEsol, and corrected for its size", "program": "VASP 6.6.1, with our DFT code for the band gap and the permittivities, and pydefect 0.10.1 for the correction"}, "notes": ["In our tests on nine oxides of Zn, Cd or main-group metals, DD-RSH-CAM's gap was always wider than the measured one, by 0.7 eV on average. So this gap may be too wide, and levels may lie nearer one edge or both than is given.", "The remaining notes are on the crystal's structure and ground state.", "The gap in r²SCAN+rVV10 is typically 20 to 30% too narrow, by our tests."], "caution": "Some of these results are doubtful; see the notes after them.", "structure": {"cell": {"a": 6.877, "b": 8.17, "c": 9.803, "alpha": 82.42, "beta": 73.13, "gamma": 75.07}, "sites": [["N", "2i", 0.0771, 0.0431, 0.4933], ["N", "2i", 0.2708, 0.8917, 0.8213], ["H", "2i", 0.0796, 0.6785, 0.4084], ["H", "2i", 0.0772, 0.4793, 0.3533], ["H", "2i", 0.0952, 0.7566, 0.7658], ["H", "2i", 0.162, 0.4688, 0.7777], ["H", "2i", 0.1966, 0.956, 0.2887], ["H", "2i", 0.2992, 0.5689, 0.2829], ["H", "2i", 0.3273, 0.3784, 0.0942], ["H", "2i", 0.3037, 0.2391, 0.5286], ["H", "2i", 0.35, 0.5, 0.9281], ["H", "2i", 0.3652, 0.6577, 0.5417], ["H", "2i", 0.471, 0.0169, 0.862], ["H", "2i", 0.5148, 0.2943, 0.9408], ["Zn", "1a", 0, 0, 0], ["C", "2i", 0.0409, 0.696, 0.2], ["C", "2i", 0.1145, 0.3577, 0.8369], ["C", "2i", 0.1287, 0.5972, 0.3184], ["C", "2i", 0.2018, 0.2901, 0.9511], ["C", "2i", 0.2113, 0.0284, 0.37], ["C", "2i", 0.2445, 0.7916, 0.734], ["C", "2i", 0.3566, 0.3727, 0.9793], ["C", "2i", 0.3956, 0.7379, 0.6093], ["C", "2i", 0.3915, 0.1019, 0.3382], ["C", "2i", 0.4216, 0.2061, 0.4293], ["C", "2i", 0.4506, 0.9405, 0.787], ["O", "2i", 0.1168, 0.8218, 0.1417], ["O", "2i", 0.164, 0.1614, 0.0329]], "relaxed_in": "r²SCAN+rVV10", "starting_structure": "a measured one from the Crystallography Open Database"}, "values": {"host_band_gap_eV": 4.56, "stable_charges": [1, 0, -1], "transition_levels": [{"charges": "+1/0", "above_valence_band_eV": 3.26, "below_conduction_band_eV": 1.3}, {"charges": "0/-1", "above_valence_band_eV": 3.66, "below_conduction_band_eV": 0.9}]}, "ground_state": {"method": "r²SCAN+rVV10", "program": "our DFT code", "energy_above_hull_meV_per_atom": 207, "magnetic_order": "none"}, "notes_on_the_results": {"notes": ["Charges from +3 to −1 were calculated, in a supercell of 110 atoms whose images lie 9.2 Å apart. There, at one mean-value k-point, away from Γ, VASP relaxed 13 defect structures with PBEsol, and then, with r²SCAN+rVV10, the best at each charge that the defect held. A relaxation stops, often at its first step in the second functional, once it is predicted to gain under 4 meV more in the first or 8 meV in the second, and that gain is counted. One that runs out of steps may have up to 50 meV left. The size correction (after Kumagai and Oba) uses a static permittivity of 3.2 to 5.0 by axis. Of two sites it is on the one that is lowest at a charge of +1, by 1.39 eV in PBEsol. Its other charges were started only there, and on another site its levels may differ. Of the twelve sites that H has, only three were calculated.", "VASP then ran DD-RSH-CAM on three of the defect's structures and on the perfect cell, with the atoms held. Those are the states that were stable in r²SCAN or might become so, and the hybrid hasn't tested any other charge. The valence-band top is the perfect cell's highest level, moved by r²SCAN's step from its k-point to the true top, and the gap of 4.6 eV is DD-RSH-CAM's by our DFT code. DD-RSH-CAM's share of exact exchange falls from 100% at short range to 32% at long range, which is the inverse of the crystal's electronic permittivity, and is half way between at 0.4 Å.", "As the Fermi level rises through the gap, the defect's charge goes from +1 to 0, then −1. (+1/0) lies 3.26 eV above the valence-band top and 1.30 eV below the conduction-band bottom. (0/−1) lies 3.66 eV above the valence-band top and 0.90 eV below the conduction-band bottom.", "Counting from the valence-band top, the study from r²SCAN+rVV10's energies, in HSE06's gap of 2.9 eV, has (+1/0) at 1.93 eV; (0/−1) at 2.63 eV. That puts (+1/0) 0.94 eV and (0/−1) 0.24 eV below HSE06's conduction-band bottom.", "At a charge of +1, one H atom nearby moves 2.4 Å, into the empty site (so that the vacancy is then on that atom's site), and then has 1 C at 1.10 Å, and two C have formed a bond of 1.58 Å. At a charge of 0, with one unpaired electron and 57% of the atoms' spin on one C, one H atom nearby moves 1.8 Å, into the empty site (so that the vacancy is then on that atom's site), and then has 1 C at 1.09 Å. At a charge of −1, one H atom nearby moves 1.7 Å, into the empty site (so that the vacancy is then on that atom's site), and then has 1 C at 1.09 Å.", "At a charge of −1, DD-RSH-CAM leaves a force of 0.7 eV/Å, net of any in the perfect cell, on an atom, so that state might gain up to some tenths of an eV by relaxing.", "It didn't settle on every site, so a lower one may have been missed.", "At a charge of +1, 0 and −1 the vacancy has moved from the site that is named to a neighbouring one, which may be of another kind. Only the nearest neighbours are listed, so longer bonds may be left out.", "The remaining notes are on the crystal's structure and ground state.", "Its volume ends 7% smaller than in the measured structure from which it began. The calculation leaves out thermal and zero-point expansion."], "on_the_method": {"known_error": "This sort of defect wasn't checked systematically, but donors' levels deeper than 0.1 eV were 0.4 eV from measured ones on average, and anion vacancies' 0.2 eV."}}, "run_times": {"this_property": ["Our DFT code, r²SCAN DFPT permittivity and Born charges with their ground state (55 atoms, 32 k-points, further k-points of its own for the field's response): 38 s on 16 vCPUs (Intel Xeon).", "Our DFT code, RPA@r²SCAN dielectric matrix at one q-point with its ground state (55 atoms, 2 k-points, 2,121 empty bands, 100 eV screening cutoff): 3.0 min on 16 vCPUs (Intel Xeon).", "Our DFT code, DD-RSH-CAM single point (55 atoms, 18 k-points): 2.8 min on 32 vCPUs (Intel Xeon).", "Our DFT code, DD-RSH-CAM's screened stand-in single point with band energies (55 atoms, 18 k-points, bands at 2 k-points): 3.7 min on 32 vCPUs (Intel Xeon).", "Our DFT code, r²SCAN single point, 2 runs (55 atoms): 8 s (18 k-points) and 20 s (96 k-points) on 16 vCPUs (AMD EPYC).", "Our DFT code, r²SCAN single point with band energies, 3 runs (55 atoms): from 11 s (18 k-points, bands at 30 k-points) to 22 s (18 k-points, bands at 92 k-points) on 16 vCPUs, summing to 48 s.", "Our DFT code, HSE06 single point with band energies (55 atoms, 18 k-points, bands at 2 k-points): 3.2 min on 32 vCPUs (Intel Xeon).", "Our DFT code, r²SCAN DFPT Γ-point phonons, permittivity and Born charges with their ground state (55 atoms, 32 k-points, further k-points of its own for the field's response): 3.3 min on 16 vCPUs (Intel Xeon).", "pydefect, finite-size charge corrections, 13 runs: 2 to 4 s each on 4 vCPUs, summing to 33 s.", "Its runs, timed or not, include those on the perfect crystal, and the semilocal search for the defect's structures."]}}